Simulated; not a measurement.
{"formula": "YbGeTe3", "space_group": "P-31m", "property": "relaxed structure and formation energy", "method": {"name": "r²SCAN+rVV10", "program": "our DFT code", "known_error": "On layered crystals in our tests, it missed measured formation enthalpies by 0.08 eV per atom and volumes by 1.9% on average. Its competing phases and elements may have used any of our builds. Put on one zero, their energies agreed within 0.13 meV per atom in nine of ten, but about one magnetic run in fifty ended in another state."}, "notes": ["The values with spin–orbit coupling rest on a further run, with no atom moved and the spins started along c. All the others leave it out. In our tests on six compounds, our DFT code and VASP differed by 0.01 eV per atom on average in the coupling's effect on the formation energy.", "The hull is built from a list of measured and predicted phases of these elements, in the same method. Most of those were relaxed by a learned potential and then loosely by DFT, which in a few left the potential's cell as it was.", "The states at the Fermi level are averaged over about 0.1 eV.", "The formation energy is relative to fcc Yb, diamond Ge and trigonal Te.", "Our list of phases has no other structure of this formula, so none was compared.", "r²SCAN binds trivalent Yb too weakly, by about 0.6 eV for each Yb atom beyond its usual error, and divalent YbCl₂ by 0.4, in our tests against measurement. It also puts Yb's filled 4f levels too high, which narrows the gap of a compound of divalent Yb or closes it.", "r²SCAN+rVV10 can give a metal moments that are too large, or that the real one lacks, and can choose the wrong order."], "caution": "Some of these results are doubtful; see the notes after them.", "structure": {"cell": {"a": 7.199, "c": 7.239}, "sites": [["Yb", "2c", "1/3", "2/3", 0], ["Ge", "2e", 0, 0, 0.167], ["Te", "6k", 0.3441, 0, 0.2745]], "relaxed_in": "r²SCAN+rVV10", "before_relaxation": {"source": "a guess, made by putting other elements into another crystal's structure, and relaxing or resizing it with learned potentials", "space_group": "P-31m", "cell": {"a": 7.264, "c": 7.472}, "sites": [["Yb", "2c", "1/3", "2/3", 0], ["Ge", "2e", 0, 0, 0.1632], ["Te", "6k", 0.342, 0, 0.2637]]}}, "values": {"formation_energy_eV_per_atom": -0.738, "energy_above_hull_meV_per_atom": 62, "cohesive_energy_eV_per_atom": 3.5, "band_gap_eV": 0.0, "states_at_fermi_level_per_eV_per_atom": 0.87, "unenhanced_sommerfeld_coefficient_mJ_per_K2_per_mol_of_atoms": 2.04, "density_g_per_cm3": 6.42, "volume_Å3_per_atom": 32.49, "magnetic_order": "antiferromagnetic", "kind_of_order_is_decided_in_this_method": true, "net_moment_μB_per_formula_unit": 0.0, "formation_energy_with_spin_orbit_eV_per_atom": -0.751, "band_gap_with_spin_orbit_eV": 0.0, "states_at_fermi_level_with_spin_orbit_per_eV_per_atom": 0.99, "dimensions_of_bonding": 2, "is_polar": false, "nearest_neighbours_Å": {"Ge–Ge": 2.42, "Ge–Te": 2.6, "Yb–Te": 3.09}, "neighbours": {"Yb": "6 Te at 3.09 Å [YbTe₆ octahedron, angles 83 to 99°]", "Ge": "1 Ge at 2.42 Å and 3 Te at 2.60 Å [GeTe₃, with angles of 111°]", "Te": "1 Ge at 2.60 Å and 2 Yb at 3.09 Å"}, "lowest_mixture_of_other_formulas": [{"formula": "Yb5Te6", "space_group": "C2/m", "share_of_atoms": 0.44, "formation_energy_eV_per_atom": -1.755, "structure_is_from": "our own calculations"}, {"formula": "GeTe", "space_group": "R-3m", "share_of_atoms": 0.4, "formation_energy_eV_per_atom": -0.069, "structure_is_from": "Alexandria"}, {"formula": "Te", "share_of_atoms": 0.16}], "energy_above_that_mixture_meV_per_atom": 62}, "notes_on_the_results": {"notes": ["DFT reaches this structure both by itself and after a learned potential has taken the relaxation's first steps. No distortion of lower symmetry was looked for, except any that an order of spins or orbitals brings, so the crystal may be unstable against one.", "Through its 6 Te, Yb shares edges with 3 Yb, and corners with 6 Ge. Through its 3 Te, Ge shares corners with 6 Yb.", "The strongest bonds, judged by their lengths, form layers, and the shortest contact between those is Te–Te at 3.96 Å.", "The relaxed crystal is itself among the listed phases, one built by analogy with a form of InSiTe₃.", "The starting structure's symmetry leaves electrons in a partly filled degenerate level, so strains that split it were tried too, and led to this state.", "Spin–orbit coupling, which the search of orders leaves out, splits an f shell's levels by itself, so the real crystal may gain nothing by distorting.", "A distortion to a lower symmetry strains the crystal by up to 1.2% and shifts atoms by up to 0.01 Å, which is averaged out in the structure that is given.", "With an open 4f shell on Yb, the crystal may really have a gap: in our tests r²SCAN left none in NaYbS₂, to which HSE06 gave 2.2 eV."]}, "run_times": {"relaxation_and_ground_state": ["The learned potential PET-MAD, first guess at the structure, which DFT may not use (10 atoms): 22 s on 4 vCPUs (Intel Xeon).", "Our DFT code, r²SCAN+rVV10 single point, 5 runs (10 atoms, spin-polarised): from 2.1 min (4×4×4 k-mesh, light settings) to 5.0 min (5×5×5 k-mesh, light settings) on 4 vCPUs (Intel Xeon), summing to 15 min.", "Our DFT code, r²SCAN+rVV10 single point, 5 runs (spin-polarised, light settings): from 26 s (10 atoms, 192 k-points) to 77 s (20 atoms, 75 k-points) on 16 vCPUs, summing to 4.1 min.", "Our DFT code, r²SCAN+rVV10 relaxation, 3 runs (10 atoms, spin-polarised): from 2.5 min (4×4×4 k-mesh, 4 steps) to 8.8 min (150 k-points, 14 steps) on 16 vCPUs (Intel Xeon), summing to 14 min.", "Our DFT code, r²SCAN+rVV10 single point (10 atoms, 5×5×5 k-mesh, light settings): 23 s on 4 vCPUs (Intel Xeon).", "Our DFT code, r²SCAN+rVV10 single point, 18 runs (spin-polarised): from 12 s (10 atoms, 4×4×4 k-mesh, light settings) to 70 s (20 atoms, 54 k-points, light settings) on 16 vCPUs, summing to 9.7 min.", "Our DFT code, r²SCAN+rVV10 relaxation, 6 runs (spin-polarised): from 57 s (10 atoms, 300 k-points, 4 steps) to 2.1 min (20 atoms, 72 k-points, 9 steps) on 16 vCPUs (Intel Xeon), summing to 8.7 min.", "Our DFT code, r²SCAN+rVV10 single point with band energies (10 atoms, 300 k-points, bands at 212 k-points, spin-polarised): 1.9 min on 16 vCPUs (Intel Xeon).", "Our DFT code, r²SCAN+rVV10 single point with density of states (10 atoms, 4×4×4 k-mesh, 8×8×8 k-mesh for the density of states, spin-polarised): 36 s on 16 vCPUs (Intel Xeon).", "Our DFT code, r²SCAN+rVV10+SOC single point with density of states (10 atoms, 4×4×4 k-mesh, 8×8×8 k-mesh for the density of states): 3.6 min on 16 vCPUs (Intel Xeon).", "Together these used 12 vCPU-hours."]}}